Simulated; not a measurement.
{"formula": "Sr3Pd2Ag4", "space_group": "C2/m", "property": "optical response and colour of a metal", "method": {"name": "r²SCAN", "program": "dft", "known_error": "In our tests on 21 metals, its reflectance near 633 nm missed the measured one by 4 percentage points in the median, but by 19 to 28 in copper, TiN and AuAl₂, and in an earlier test by 38 in VN."}, "notes": ["The spectrum is that of independent particles, without local fields or spin–orbit coupling. The free electrons' damping isn't calculated, but taken as 0.1 eV. The transitions between bands are smeared by 0.1 eV, and their lifetimes, which would smooth peaks and dips, are left out.", "A reflectance is a flat surface's at normal incidence, and the colour is that of its mirror reflection in daylight. They and ε are means over polarisations. The film is free-standing and has that mean ε, and the sunlight is AM1.5G. The sphere is far smaller than the wavelength, and a value for a range is a mean over photon energy.", "r²SCAN puts the filled d bands of Ag too high, so any transitions from them begin too low, in a true metal by some tenths of an eV.", "The lowest plasmon is taken as the first energy at which ε₁ rises through zero with an ε₂ under 2, or under 5 if that zero is sharp. The strongest peak of energy loss can lie far higher."], "structure": {"cell": {"a": 11.462, "b": 4.655, "c": 9.029, "beta": 108.9}, "sites": [["Sr", "2a", 0, 0, 0], ["Sr", "4i", 0.3256, 0, 0.3449], ["Pd", "4i", 0.3966, 0, 0.7275], ["Ag", "4i", 0.0446, 0, 0.3782], ["Ag", "4i", 0.2785, 0, 0.9405]], "relaxed_in": "r²SCAN", "starting_structure": "a calculated one from the Alexandria database"}, "values": {"unscreened_plasma_energy_of_free_electrons_eV": 4.69, "least_unscreened_plasma_energy_over_polarisations_eV": 3.67, "polarisation_of_plasmon_and_onset": "in the direction in which the crystal conducts best", "lowest_plasmon_eV": 6.93, "interband_onset_eV": null, "reflectance_percent": {"450 nm": 48, "550 nm": 55, "633 nm": 56, "650 nm": 56}, "permittivity_at_633_nm": {"ε1": -2.6, "ε2": 14}, "interband_ε2": {"0.5 eV": 8.4, "0.75 eV": 4.2, "1 eV": 7.5, "1.25 eV": 15, "1.5 eV": 13, "2 eV": 14, "3 eV": 6.6, "5 eV": 2.7}, "plasmonic_quality_−ε1/ε2_at_633_nm": 0.18, "colour_CIELAB": {"L*": 79, "a*": -1, "b*": 7, "C*": 7}, "sunlight_absorbed_by_an_opaque_piece_percent": 44, "daylight_through_a_10_nm_film_percent": 36, "width_of_hyperbolic_range_eV": 0.0, "absorption_of_a_small_sphere_in_water_um2_per_um3": {"400 to 700 nm": 28, "700 to 1350 nm": 8.7}, "mean_interband_ε2_from_800_to_2500_nm": 9.3}, "ground_state": {"method": "r²SCAN", "program": "dft", "energy_above_hull_meV_per_atom": 41, "magnetic_order": "none"}, "notes_on_the_results": {"notes": ["The free electrons' plasma energy is 4.69 eV (5.2 at 31° from c, 5.1 along b and 3.7 at 50° from a). The plasmon is given for light polarised in the direction in which the crystal conducts best. That polarisation's ε₁ first rises through zero at 5.34 eV, but with an ε₂ of 2.5 that is too damped to count as a plasmon. With such a loss a zero counts only if its width is under a fifth of its energy, and this one's width is 4.07 eV. The lowest zero that is sharp, or has little loss, is the plasmon at 6.93 eV.", "Up to 8 eV, the mean ε₂ of the transitions between bands has a local peak of 15 at 1.3 eV. For light polarised in the direction in which the crystal conducts best, the ε₂ of the transitions between bands is already over 1 at 0.3 eV, the lowest energy that is looked at, so no onset is given. A clear window, in which it stays under 1 just above the plasmon, is looked for only where the plasmon lies under 5 eV.", "At 633 nm, by axis, ε is −8.0 + 13i at 29° from c, −7.4 + 14i along b and 7.7 + 16i at 48° from a. Depending on the polarisation, the reflectance runs from 45 to 62%, a contrast of 17 points.", "Between 0.5 and 5 eV, a small sphere of it in water absorbs with its most prominent peak at 4.56 eV, where its cross-section for each volume is 106 μm² per μm³ and ε is −1.7 + 2.8i for the polarisation that absorbs most. The sphere's plasmon needs ε₁ near −3.5 and a small ε₂.", "From 5.53 eV to 6.94 eV, ε₁ is negative for one polarisation and positive for another, and that is the widest of several such stretches. But to count as hyperbolic it has to be larger in size than ε₂ in both, and no such range is 0.05 eV wide. Within that stretch it comes nearest at 6.64 eV, where ε is −0.52 + 1.7i at 21° from c and 0.68 + 2.8i at 40° from a."]}, "run_times": {"this_property": ["r²SCAN single point with independent-particle optics (9 atoms, 288 k-points, 144-point k-mesh for the optics, 162 bands, k·p interpolation between the k-points): 4.2 min on 4 vCPUs (AMD EPYC)."]}}